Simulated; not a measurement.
{"formula": "Fe5Pd2Pt5", "space_group": "C2/m", "property": "electric field gradients and quadrupole couplings", "method": {"name": "r²SCAN", "program": "our DFT code", "known_error": "These runs use our DFT code's usual PAW data, as the ground state did."}, "notes": ["The gradients are for atoms at rest. Vzz is the tensor's principal value of largest size. A coupling is the size of eQVzz/h, for the isotope's tabulated quadrupole moment Q (Stone, IAEA, INDC(NDS)-0833, 2021). A site's number counts its element's sites in the structure's order.", "Spin–orbit coupling is left out, which can move the gradients at and beside Pt. In our tests it moved some heavy elements' by next to nothing, and Bi's in Bi₂Se₃ by over half.", "The gradients are those of the magnetic state, whose order, uneven filling of the orbitals or slight distortion can give a site a gradient or an asymmetry that the structure's symmetry forbids. Where it makes a site's atoms differ, the largest is given. An NQR line leaves out the hyperfine field of that order, which would split it.", "The remaining notes are on the crystal's structure and ground state.", "r²SCAN puts the magnetic metals Cr, Fe and Co too low in energy beside many of their compounds, so one that has been made can seem unstable, most of all where that element is among its competing phases.", "r²SCAN can give a metal moments that are too large, or that the real one lacks, and can choose the wrong order."], "caution": "Some of these results are doubtful; see the notes after them.", "values": {"sites": {"Fe1": {"Vzz_1e21_V_per_m2": -3.45, "asymmetry": 0.77}, "Fe2": {"Vzz_1e21_V_per_m2": -2.29, "asymmetry": 0.07}, "Fe3": {"Vzz_1e21_V_per_m2": -2.02, "asymmetry": 0.74}, "Pd": {"Vzz_1e21_V_per_m2": 2.73, "asymmetry": 0.3, "isotope": "105Pd", "quadrupole_coupling_size_MHz": 43.6, "highest_NQR_line_MHz": 12.9}, "Pt1": {"Vzz_1e21_V_per_m2": 4.28, "asymmetry": 0.75, "Vzz_axis": "at 64° to its shortest bond (to Fe)"}, "Pt2": {"Vzz_1e21_V_per_m2": 7.11, "asymmetry": 0.08, "Vzz_axis": "at 48° to its shortest bond (to Fe)"}, "Pt3": {"Vzz_1e21_V_per_m2": 5.16, "asymmetry": 0.07, "Vzz_axis": "at 36° to its shortest bond (to Fe)"}}}, "structure": {"cell": {"a": 13.655, "b": 2.772, "c": 10.663, "beta": 122.55}, "sites": [["Fe", "2a", 0, 0, 0], ["Fe", "4i", 0.1607, 0, 0.4827], ["Fe", "4i", 0.2842, 0, 0.2795], ["Pd", "4i", 0.0711, 0, 0.7607], ["Pt", "2d", 0, 0.5, 0.5], ["Pt", "4i", 0.3245, 0, 0.9668], ["Pt", "4i", 0.3846, 0, 0.7481]], "relaxed_in": "r²SCAN", "starting_structure": "a calculated one from the Alexandria database"}, "ground_state": {"method": "r²SCAN", "program": "our DFT code", "energy_above_hull_meV_per_atom": 66, "magnetic_order": "ferromagnetic"}, "notes_on_the_results": {"notes": ["At Pt1, a coarser mesh of k-points changes the gradient by 5%.", "By Löwdin's projections in our DFT code, Pt1's d orbitals hold 9.06 electrons, and dxy + dx²−y² − (dxz + dyz)/2 − dz² is 0.00, with z along the axis of Vzz; Pt2's d orbitals hold 9.06 electrons, and dxy + dx²−y² − (dxz + dyz)/2 − dz² is −0.04, with z along the axis of Vzz; Pt3's d orbitals hold 9.07 electrons, and dxy + dx²−y² − (dxz + dyz)/2 − dz² is −0.05, with z along the axis of Vzz. These counts move charge from anions to cations, so they compare only between sites with like neighbours, and to about 0.03 electron. A positive imbalance makes Vzz more positive, but uneven p orbitals, which aren't counted, often outweigh it.", "The gradient at Pd, Pt1, Pt2 and Pt3 is what is left of large parts that cancel. In our repeats of gradients over 0.3 × 10²¹ V/m² that passed our other checks, our DFT code's and VASP's sizes differed by over a quarter at 3 of 36 sites of Pd.", "At Fe1, Fe2, Fe3 and Pd, a coarser mesh of k-points may change the gradient by up to a quarter, or by 0.04 × 10²¹ V/m² where it is small.", "We haven't compared a gradient at Pt1, Pt2 and Pt3 with measurement, so the known error doesn't cover it.", "The remaining notes are on the crystal's structure and ground state.", "The crystal's relaxation moved far from the starting structure."]}, "run_times": {"this_property": ["Our DFT code, r²SCAN single point with electric field gradients (12 atoms, 1,152 k-points, spin-polarised): 2.1 min on 16 vCPUs (Intel Xeon).", "Our DFT code, r²SCAN single point with electric field gradients on a coarser k-mesh as a check (12 atoms, 576 k-points, spin-polarised): 70 s on 16 vCPUs (Intel Xeon).", "Our DFT code, r²SCAN single point (12 atoms, 576 k-points, spin-polarised): 86 s on 16 vCPUs (Intel Xeon).", "Together these used 75 vCPU-minutes."]}}